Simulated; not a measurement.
{"formula": "C17H14N2O2", "space_group": "P-1", "property": "refractive index and optical absorption", "method": {"name": "r²SCAN+rVV10 by independent particles, moved to HSE06's gap, without excitons, local fields, phonons or spin–orbit coupling", "program": "dft", "known_error": "In our tests on three crystals of molecules or rare-gas atoms the refractive index was 6 to 9% too high, partly because their relaxed cells are denser than the measured ones."}, "notes": ["Local fields, which are strong in a molecule or a molecular ion, would lower the index most along its bonds, and can halve the birefringence, though they hardly changed a carbonate's.", "The onsets rest on HSE06's gap, which is too narrow in such crystals, and leave out excitons, which lower a real edge and so take back much of that error, or reverse it. In our two tests, that gap lay 0.3 and 0.4 eV above the measured edge of absorption.", "Coordinates of k are in the reciprocal axes of the conventional cell.", "The remaining notes are on the crystal's structure and ground state.", "In a crystal of molecules, the gap in r²SCAN+rVV10 was typically 35 to 45% narrower than by G₀W₀ in our tests."], "values": {"refractive_index_at_long_wavelengths": 1.81, "electronic_permittivity": 3.27, "refractive_index_at_589_nm": 1.87, "refractive_index_at_589_nm_by_polarisation": {"at 48° from b": 1.71, "at 9° from c": 1.87, "at 31° from a": 2.02}, "birefringence_at_long_wavelengths": 0.281, "birefringence_at_589_nm": 0.312, "abbe_number": 17, "onset_of_direct_absorption_at_1_per_μm_eV": 3.5, "onset_above_band_gap_eV": 0.03, "onset_of_direct_absorption_at_10_per_μm_eV": 3.61, "direct_absorption_at_589_nm_per_μm": 0, "efficiency_of_an_ideal_solar_cell_0.5_μm_thick_by_direct_absorption_percent": 1.2}, "structure": {"cell": {"a": 7.292, "b": 9.235, "c": 10.462, "alpha": 106.82, "beta": 97.11, "gamma": 102.3}, "sites": [["C", "2i", 0.005, 0.3388, 0.1231], ["C", "2i", 0.0568, 0.7007, 0.5545], ["C", "2i", 0.1246, 0.2933, 0.0267], ["C", "2i", 0.1309, 0.7169, 0.6884], ["C", "2i", 0.1669, 0.667, 0.4561], ["C", "2i", 0.1843, 0.1049, 0.1289], ["C", "2i", 0.2121, 0.1784, 0.0278], ["C", "2i", 0.2619, 0.1493, 0.652], ["C", "2i", 0.2673, 0.9343, 0.2442], ["C", "2i", 0.2929, 0.3046, 0.7323], ["C", "2i", 0.3136, 0.701, 0.7252], ["C", "2i", 0.3492, 0.6491, 0.4912], ["C", "2i", 0.3893, 0.6942, 0.1683], ["C", "2i", 0.4056, 0.0729, 0.6602], ["C", "2i", 0.4218, 0.6662, 0.6256], ["C", "2i", 0.4195, 0.8495, 0.2504], ["C", "2i", 0.467, 0.3822, 0.8224], ["H", "2i", 0.0869, 0.2883, 0.4714], ["H", "2i", 0.1095, 0.6508, 0.3508], ["H", "2i", 0.1404, 0.3582, 0.9557], ["H", "2i", 0.1232, 0.8577, 0.2258], ["H", "2i", 0.1258, 0.0873, 0.5827], ["H", "2i", 0.1843, 0.3676, 0.7269], ["H", "2i", 0.2533, 0.6334, 0.0983], ["H", "2i", 0.3021, 0.1418, 0.956], ["H", "2i", 0.2882, 0.0319, 0.3381], ["H", "2i", 0.3694, 0.7163, 0.8303], ["H", "2i", 0.3828, 0.9524, 0.5964], ["H", "2i", 0.4349, 0.6236, 0.4142], ["H", "2i", 0.4357, 0.3467, 0.3467], ["H", "2i", 0.49, 0.5032, 0.885], ["O", "2i", 0.0724, 0.5533, 0.8698], ["O", "2i", 0.2802, 0.9966, 0.1321], ["N", "2i", 0.0164, 0.7496, 0.7891], ["N", "2i", 0.0748, 0.1381, 0.2164]], "relaxed_in": "r²SCAN+rVV10", "starting_structure": "a measured one from the Crystallography Open Database"}, "ground_state": {"method": "r²SCAN+rVV10", "program": "dft", "energy_above_hull_meV_per_atom": 237, "magnetic_order": "none"}, "notes_on_the_results": {"notes": ["Every transition is moved up by 0.83 eV, which makes the least direct gap 3.49 eV, as in HSE06. The band gap in HSE06 is 3.46 eV, and without phonons nothing is absorbed between the two.", "The transition across r²SCAN+rVV10's least direct gap, at the zone-boundary point k = (0, 0.5, −0.5), is forbidden or nearly so: its Kane energy 2|p|²/m is under 0.01 eV. The first transition at that point whose mean Kane energy is 1 eV or more lies 2.04 eV higher.", "Some polarisation reaches 1 per μm at 3.49 eV, and at 4.55 eV all of them do, a spread of 1.06 eV. The first polarisation lies at 28° from c and the last at 45° from b, 30° apart. In between, the strongest absorption falls back to 0.01 per μm, at 3.98 eV.", "Up to 10 eV, the mean ε₂, smoothed by 0.1 eV, has 5 peaks, of which the lowest in energy and the most prominent are 2.7 at 3.7 eV, 1.2 at 5.1 eV, 7.4 at 6.0 eV and 1.1 at 7.8 eV."]}, "run_times": {"this_property": ["HSE06 single point with band energies (70 atoms, 18 k-points, bands at 8 k-points): 45 s on 32 vCPUs (Intel Xeon).", "r²SCAN+rVV10 single point with independent-particle optics (70 atoms, 36 k-points, 266 bands, k·p interpolation between the k-points): 80 s on 16 vCPUs (Intel Xeon).", "r²SCAN+rVV10 single point with independent-particle optics (70 atoms, 36 k-points, 1 k-point for the optics, 96 empty bands): 50 s on 16 vCPUs (Intel Xeon).", "Together these used 59 vCPU-minutes."]}}